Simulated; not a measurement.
{"formula": "BiMnTeO6", "space_group": "P2_1/c", "property": "band gap and magnetic moments under pressure", "method": {"name": "r²SCAN+U (U = 1.7 eV on Mn), from cells of slightly less and more volume with the shape and atoms relaxed, at 0 K", "program": "dft", "known_error": "In our tests of r²SCAN on nine mostly stiff crystals without moments, the gap's dE/d ln V was on average 1.0 eV from the measured one and its dE/dP 7 meV per GPa, though a soft crystal's error per GPa can be many times that, and those tests say nothing of a magnet's slopes."}, "notes": ["The slopes leave out spin–orbit coupling, which can change them.", "The remaining notes are on the crystal's structure and ground state.", "In our tests on oxides, the gap in r²SCAN with a U missed measured ones by 0.5 eV on average, and was about as often too wide as too narrow.", "r²SCAN+U can choose the wrong magnetic order, or give one to a crystal that really has none."], "caution": "Some of these results are doubtful; see the notes after them.", "structure": {"cell": {"a": 5.182, "b": 9.108, "c": 9.972, "beta": 90.09}, "sites": [["Bi", "4e", 0.2408, 0.2392, 0.5003], ["Mn", "4e", 0.2759, 0.585, 0.7454], ["Te", "4e", 0.2358, 0.5838, 0.2659], ["O", "4e", 0.0419, 0.0492, 0.6534], ["O", "4e", 0.0652, 0.0814, 0.1242], ["O", "4e", 0.1295, 0.748, 0.1551], ["O", "4e", 0.3977, 0.7326, 0.3728], ["O", "4e", 0.404, 0.0775, 0.8624], ["O", "4e", 0.4622, 0.0579, 0.3453]], "relaxed_in": "r²SCAN+U (U = 1.7 eV on Mn)", "starting_structure": "a calculated one from the Open Quantum Materials Database"}, "values": {"gap_slope_with_pressure_meV_per_GPa": null, "gap_slope_with_log_volume_eV": null, "least_direct_gap_slope_with_log_volume_eV": null, "log_moment_slope_with_log_volume": 0.13, "hydrostatic_bulk_modulus_GPa": 106}, "ground_state": {"method": "r²SCAN+U", "program": "dft", "energy_above_hull_meV_per_atom": 0, "band_gap_eV": 1.56, "band_gap_with_spin_orbit_eV": 1.51, "magnetic_order": "antiferromagnetic"}, "notes_on_the_results": {"notes": ["With 2% less and more volume (steps of 0.02 in ln V), and the shape and atoms relaxed, in the same magnetic order, the pressure changes by +2.23 and −2.02 GPa, which is a bulk modulus of 106 GPa. Each 1% of volume changes a by 0.09%, b by 0.34% and c by 0.57%, and the angles too.", "The r²SCAN+U gap changes by −9 meV when squeezed and by +31 meV when stretched. Those make no single slope. The squeezed side alone gives a dE/d ln V of 0.47 eV and the stretched side 1.55, and neither counts as a result.", "The least direct gap changes by −13 meV when squeezed and by +31 meV when stretched. Those make no single slope. The squeezed side alone gives a dE/d ln V of 0.63 eV and the stretched side 1.56, and neither counts as a result.", "The integral of the spin density's size, which is 0.47 μB per atom, changes by −0.26% when squeezed and by +0.26% when stretched, so d ln m/d ln V is 0.13."]}, "run_times": {"this_property": ["r²SCAN+U relaxation in a fixed cell, 9 runs (36 atoms, 90 k-points, spin-polarised): from 3.2 min to 7.2 min (both of those: 7 steps) on 16 vCPUs, summing to 48 min.", "r²SCAN+U single point with band energies, 3 runs (36 atoms, 90 k-points, bands at 58 k-points, spin-polarised): 95 s to 3.7 min each on 16 vCPUs, summing to 7.7 min.", "Together these used 15 vCPU-hours."]}}